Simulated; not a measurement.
{"formula": "DyCo(CN)6", "space_group": "P6_3/mmc", "property": "phonon spectrum", "method": {"name": "harmonic phonons by finite displacements in r²SCAN", "program": "Our DFT code for the forces and phonopy 4.13 for the interpolation, with our own scripts for the force constants and sums", "known_error": "In our tests of r²SCAN on insulators without moments, the highest optical frequency at Γ, without any longitudinal shift, was typically 1.3% from the measured one (91 crystals) and the entropy at 298 K 1.2% (62), with nine in ten within about 6 and 4%, but one soft polar mode was 30% too low."}, "notes": ["The force constants are from frozen waves at 4 distinct wavevectors, on a superlattice that is at least 14 Å across.", "The LO–TO splitting is from Born charges and ε∞ found by perturbation theory in our DFT code with r²SCAN.", "The sums over the modes are given whether or not the crystal survives to each temperature, and leave out anharmonicity and thermal expansion.", "The sums also lack the part of the 4f electrons that are held in the core.", "An instability between the calculated wavevectors could be missed, as could a weak one to a uniform strain.", "The Debye temperature is that of a Debye spectrum with the same mean frequency, and can lie far from the usual one, which rests on the sound waves.", "The dispersion's lines are in the reciprocal axes of the conventional cell, and run from Γ up to the wave that doubles the primitive cell. A point with * is interpolated, which is least sure for the lowest branches, and can make a real mode imaginary. At ζ = 0 the longitudinal modes have their shift for that direction.", "Our tests of these vibrations against measurement had no crystal with a partly filled 4f shell in the core.", "The remaining notes are on the crystal's structure and ground state.", "Dy is calculated as trivalent, with its 4f electrons held in the core, so their moment and levels are left out. Its PAW file is pslibrary's, regenerated with an added f projector that was set by agreement with VASP.", "The gap in r²SCAN is usually too narrow, but the 4f levels that are left out, above all Pr's and Tb's, can really lie inside a wide gap, and make the real one narrower still.", "r²SCAN puts the magnetic metals Cr, Fe and Co too low in energy beside many of their compounds, so this crystal's energy above the hull may be too high."], "values": {"has_imaginary_modes": false, "highest_frequency_cm-1": 2265, "optical_frequencies_at_gamma_cm-1": [40, 51, 54, 54, 86, 86, 99, 99, 99, 104, 121, 135, 135, 151, 151, 156, 156, 173, 176, 177, 177, 183, 183, 196, 196, 196, 196, 202, 212, 218, 218, 230, 246, 351, 352, 352, 352, 361, 361, 466, 467, 467, 467, 470, 470, 479, 479, 480, 484, 484, 504, 509, 510, 510, 512, 512, 512, 512, 514, 517, 517, 522, 532, 603, 603, 603, 604, 604, 607, 2210, 2210, 2212, 2213, 2213, 2218, 2218, 2221, 2221, 2233, 2264, 2265], "frequencies_at_zone_boundary_cm-1": {"M": [33, 46, 49, 62, 79, 88, 91, 99, 104, 107, 107, 111, 114, 119, 124, 133, 134, 135, 139, 146, 151, 151, 165, 167, 172, 172, 184, 185, 194, 202, 206, 214, 220, 227, 232, 246, 352, 357, 357, 358, 364, 369, 466, 467, 468, 469, 469, 471, 480, 482, 482, 482, 486, 502, 508, 509, 510, 511, 511, 512, 512, 514, 514, 516, 522, 531, 602, 603, 605, 605, 605, 608, 2210, 2211, 2213, 2213, 2213, 2218, 2220, 2221, 2233, 2241, 2264, 2264], "A": [46, 46, 56, 56, 56, 56, 75, 75, 75, 75, 77, 77, 101, 101, 147, 147, 147, 147, 168, 168, 168, 168, 187, 187, 187, 187, 195, 195, 201, 201, 209, 209, 209, 209, 241, 241, 351, 351, 357, 357, 357, 357, 466, 466, 468, 468, 468, 468, 481, 481, 481, 481, 502, 502, 511, 511, 511, 511, 512, 512, 514, 514, 514, 514, 527, 527, 603, 603, 603, 603, 605, 605, 2212, 2212, 2212, 2212, 2220, 2220, 2220, 2220, 2233, 2233, 2264, 2264], "L": [64, 64, 65, 65, 77, 77, 93, 93, 104, 104, 114, 114, 117, 117, 118, 118, 121, 121, 147, 147, 149, 149, 164, 164, 178, 178, 180, 180, 209, 209, 213, 213, 221, 221, 232, 232, 355, 355, 360, 360, 364, 364, 467, 467, 468, 468, 469, 469, 482, 482, 484, 484, 489, 489, 510, 510, 511, 511, 512, 512, 513, 513, 516, 516, 525, 525, 604, 604, 604, 604, 607, 607, 2212, 2212, 2212, 2212, 2216, 2216, 2220, 2220, 2237, 2237, 2264, 2264]}, "dispersion_cm-1": {"(ζ, 0, 0)": {"ζ = 0": [0, 0, 0, 40, 51, 54, 54, 86, 86, 99, 99, 99, 104, 121, 135, 135, 151, 151, 156, 156, 173, 176, 177, 181, 183, 195, 196, 196, 196, 196, 202, 212, 218, 221, 230, 246, 351, 352, 352, 352, 361, 361, 466, 467, 467, 467, 470, 470, 479, 479, 480, 484, 500, 504, 509, 510, 510, 511, 511, 512, 512, 514, 517, 517, 522, 532, 603, 603, 603, 604, 605, 607, 2210, 2210, 2212, 2213, 2218, 2218, 2221, 2221, 2231, 2233, 2264, 2265], "ζ = 1/4*": [26, 48, 52, 66, 67, 68, 73, 83, 89, 91, 99, 106, 108, 116, 127, 137, 139, 150, 150, 150, 166, 167, 173, 174, 179, 180, 188, 190, 193, 199, 203, 217, 217, 226, 235, 241, 352, 354, 355, 356, 362, 365, 466, 467, 467, 468, 469, 471, 480, 480, 481, 483, 491, 501, 509, 510, 511, 511, 512, 512, 513, 514, 516, 517, 526, 529, 602, 603, 604, 604, 606, 606, 2211, 2211, 2212, 2213, 2216, 2218, 2219, 2221, 2232, 2238, 2264, 2265], "ζ = 1/2": [33, 46, 49, 62, 79, 88, 91, 99, 104, 107, 107, 111, 114, 119, 124, 133, 134, 135, 139, 146, 151, 151, 165, 167, 172, 172, 184, 185, 194, 202, 206, 214, 220, 227, 232, 246, 352, 357, 357, 358, 364, 369, 466, 467, 468, 469, 469, 471, 480, 482, 482, 482, 486, 502, 508, 509, 510, 511, 511, 512, 512, 514, 514, 516, 522, 531, 602, 603, 605, 605, 605, 608, 2210, 2211, 2213, 2213, 2213, 2218, 2220, 2221, 2233, 2241, 2264, 2264]}, "(ζ, ζ, 0)": {"ζ = 0": [0, 0, 0, 40, 51, 54, 54, 86, 86, 99, 99, 99, 104, 121, 135, 135, 151, 151, 156, 156, 173, 176, 177, 181, 183, 195, 196, 196, 196, 196, 202, 212, 218, 221, 230, 246, 351, 352, 352, 352, 361, 361, 466, 467, 467, 467, 470, 470, 479, 479, 480, 484, 500, 504, 509, 510, 510, 511, 511, 512, 512, 514, 517, 517, 522, 532, 603, 603, 603, 604, 605, 607, 2210, 2210, 2212, 2213, 2218, 2218, 2221, 2221, 2231, 2233, 2264, 2265], "ζ = 1/3*": [49, 74, 74, 80, 80, 80, 84, 84, 108, 108, 109, 112, 116, 116, 117, 119, 135, 135, 141, 141, 146, 146, 149, 177, 181, 181, 182, 192, 196, 196, 207, 207, 207, 227, 242, 242, 355, 357, 357, 359, 366, 366, 466, 466, 468, 469, 470, 470, 481, 482, 482, 487, 488, 488, 508, 509, 509, 512, 512, 512, 512, 512, 513, 520, 526, 526, 602, 604, 604, 605, 607, 607, 2210, 2212, 2212, 2213, 2216, 2216, 2219, 2219, 2238, 2238, 2264, 2264], "ζ = 1/2": [33, 46, 49, 62, 79, 88, 91, 99, 104, 107, 107, 111, 114, 119, 124, 133, 134, 135, 139, 146, 151, 151, 165, 167, 172, 172, 184, 185, 194, 202, 206, 214, 220, 227, 232, 246, 352, 357, 357, 358, 364, 369, 466, 467, 468, 469, 469, 471, 480, 482, 482, 482, 486, 502, 508, 509, 510, 511, 511, 512, 512, 514, 514, 516, 522, 531, 602, 603, 605, 605, 605, 608, 2210, 2211, 2213, 2213, 2213, 2218, 2220, 2221, 2233, 2241, 2264, 2264]}, "(0, 0, ζ)": {"ζ = 0": [0, 0, 0, 40, 51, 54, 54, 86, 86, 99, 99, 99, 104, 121, 135, 135, 151, 151, 156, 156, 173, 177, 177, 183, 183, 195, 196, 196, 196, 196, 202, 218, 218, 221, 230, 246, 351, 352, 352, 352, 361, 361, 466, 467, 467, 467, 470, 470, 479, 479, 484, 484, 500, 504, 509, 510, 510, 511, 511, 512, 512, 514, 517, 517, 522, 532, 603, 603, 603, 604, 604, 607, 2210, 2210, 2213, 2213, 2218, 2218, 2221, 2221, 2232, 2233, 2264, 2265], "ζ = 1/4*": [29, 29, 40, 42, 49, 60, 60, 77, 77, 91, 91, 100, 103, 107, 139, 139, 153, 153, 157, 157, 175, 175, 182, 184, 184, 191, 191, 196, 201, 202, 202, 213, 215, 215, 235, 245, 351, 352, 354, 354, 360, 360, 466, 467, 467, 467, 469, 469, 480, 480, 483, 483, 500, 503, 510, 511, 511, 511, 511, 512, 512, 514, 516, 516, 523, 530, 603, 603, 604, 604, 604, 606, 2211, 2211, 2213, 2213, 2219, 2219, 2221, 2221, 2232, 2233, 2264, 2265], "ζ = 1/2": [46, 46, 56, 56, 56, 56, 75, 75, 75, 75, 77, 77, 101, 101, 147, 147, 147, 147, 168, 168, 168, 168, 187, 187, 187, 187, 195, 195, 201, 201, 209, 209, 209, 209, 241, 241, 351, 351, 357, 357, 357, 357, 466, 466, 468, 468, 468, 468, 481, 481, 481, 481, 502, 502, 511, 511, 511, 511, 512, 512, 514, 514, 514, 514, 527, 527, 603, 603, 603, 603, 605, 605, 2212, 2212, 2212, 2212, 2220, 2220, 2220, 2220, 2233, 2233, 2264, 2264]}}, "density_of_states": {"bin_width_cm-1": 200, "percent_of_modes": [35, 15, 29, 7, 0, 0, 0, 0, 0, 0, 0, 14]}, "mean_frequency_cm-1": 589, "mean_frequency_by_element_cm-1": {"Dy": 139, "Co": 359, "C": 746, "N": 546}, "debye_temperature_of_the_mean_frequency_K": 1131, "widest_gap_cm-1": 1602, "branch_groups": [{"branches": 36, "range_cm-1": [0, 246], "kinetic_energy_percent": {"N": 58, "C": 17, "Dy": 16}}, {"branches": 6, "range_cm-1": [351, 369], "kinetic_energy_percent": {"C": 67, "N": 33}}, {"branches": 6, "range_cm-1": [465, 471], "kinetic_energy_percent": {"C": 85, "N": 15}}, {"branches": 18, "range_cm-1": [479, 532], "kinetic_energy_percent": {"C": 64, "N": 34}}, {"branches": 6, "range_cm-1": [602, 608], "kinetic_energy_percent": {"C": 44, "Co": 42, "N": 14}}, {"branches": 8, "range_cm-1": [2210, 2221], "kinetic_energy_percent": {"C": 56, "N": 44}}, {"branches": 2, "range_cm-1": [2231, 2241], "kinetic_energy_percent": {"C": 55, "N": 45}}, {"branches": 2, "range_cm-1": [2264, 2265], "kinetic_energy_percent": {"C": 56, "N": 44}}], "zero_point_energy_meV_per_atom": 109.6, "vibrational_free_energy_meV_per_atom": {"50 K": 109, "100 K": 107, "200 K": 97, "298 K": 80, "600 K": -5, "1000 K": -166}, "vibrational_entropy_J_per_K_mol_atoms": {"50 K": 2.0, "100 K": 6.0, "200 K": 13.6, "298 K": 19.8, "600 K": 33.1, "1000 K": 44.1}, "isochoric_heat_capacity_J_per_K_mol_atoms": {"50 K": 3.8, "100 K": 8.1, "200 K": 13.9, "298 K": 17.1, "600 K": 20.6, "1000 K": 22.5}, "isochoric_specific_heat_at_298_K_J_per_g_K": 0.633, "mean_on_site_force_constant_N_per_m": {"Dy": 257, "Co": 616, "C": 760, "N": 672}, "rms_displacement_along_one_axis_at_298_K_Å": {"Dy": 0.086, "Co": 0.087, "C": 0.123, "N": 0.165}, "rms_displacement_along_one_axis_at_0_K_Å": {"Dy": 0.033, "Co": 0.038, "C": 0.065, "N": 0.081}, "rms_displacement_by_axis_at_298_K_Å": {"Dy": {"c": 0.084, "perpendicular to c": 0.086}, "Co": {"c": 0.081, "perpendicular to c": 0.09}, "C": {"c": 0.112, "perpendicular to c": 0.127}, "N": {"c": 0.145, "perpendicular to c": 0.174}}}, "structure": {"cell": {"a": 7.413, "c": 12.983}, "sites": [["Dy", "2c", "1/3", "2/3", 0.25], ["Co", "2a", 0, 0, 0], ["C", "12k", 0.1183, 0.2366, 0.0834], ["N", "12k", 0.191, 0.382, 0.1362]], "relaxed_in": "r²SCAN", "starting_structure": "a measured one from the Crystallography Open Database"}, "ground_state": {"method": "r²SCAN", "program": "our DFT code", "energy_above_hull_meV_per_atom": 237, "magnetic_order_without_4f_moments": "none"}, "notes_on_the_results": {"notes": ["The optical frequencies at Γ are without the shift of the longitudinal modes, which takes none above the highest.", "The zone's boundary is listed only where a wave doubles the cell. The softest mode there has 42% of its kinetic energy on Dy, 23% on N, 19% on C and 16% on Co, and moves the atoms mostly perpendicular to c. N moves furthest."]}, "run_times": {"this_property": ["Our DFT code, r²SCAN single point (28 atoms, 24 k-points): 28 s on 4 vCPUs (AMD EPYC).", "Our DFT code, r²SCAN single point, 42 runs: from 14 s (28 atoms, 24 k-points) to 35 s (56 atoms, 12 k-points) on 16 vCPUs, summing to 16 min.", "Our DFT code, r²SCAN DFPT permittivity and Born charges with their ground state (28 atoms, 18 k-points): 81 s on 16 vCPUs (AMD EPYC).", "phonopy, phonon spectrum and thermal properties from given force constants (28 atoms): 6 s on 4 vCPUs (AMD EPYC).", "phonopy, phonon density of states from given force constants (28 atoms): 3 s on 4 vCPUs (AMD EPYC).", "phonopy, phonon dispersion from given force constants (28 atoms): 2 s on 4 vCPUs (AMD EPYC).", "Together these used 4.6 vCPU-hours."]}}